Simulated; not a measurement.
{"material": "amorphous SiO₂/largely crystalline HfO₂ with an oxide layer of 50% Tb and 50% Ti", "family": "dipole layers between amorphous silica and largely crystalline hafnia", "design": {"dopant": "Tb", "codopant": "Ti", "share": 50}, "added_cations_1e14_per_cm2": {"Tb": 3.63, "Ti": 3.63}, "method": "Learned potentials made this structure. NEP89 quenched the two films, and PET-MAD relaxed them, and then, with every mass set to 25 u, melted the middle of the stack at 5000 K, held it at 3200 K for 4.5 ps, cooled it to 1400 K in 9 ps and then to 100 K, and relaxed it. r²SCAN in our DFT code at 500 eV (PAW, Γ point, dipole correction) then relaxed it for up to 12 steps, towards 0.12 eV/Å. Atoms tagged 0 stayed where the potentials put them, and those tagged 2 moved as one body. The undoped stacks' and crystalline oxides' values were calculated beforehand in our DFT code, with the same PAW files. A threshold shift is the vacuum step of a blank, which is the same stack with a layer of HfO₂, less this stack's. The learned potential is poor for open 4f shells, so it melted Y in place of Tb, and only the DFT relaxation tells the two apart. There Tb is trivalent, with its 4f electrons held in the core, so their levels are left out of the gap.", "check_against_measurements": "This method missed its check: for six elements, differences between mean shifts were 0.32 V off, where 0.25 was allowed and predicting no change gives 0.44. That supports a large change's direction, and not its size. The other quantities are unchecked. No measured shift was compared for Tb. Measured with Ti alone, in other stacks: about +0.25 V for 1 nm of its oxide (Maeng et al., Applied Physics Letters 96, 082905, 2010).", "limits": "There is no silicon channel, gate metal or fixed charge, and the layer was put at the interface by hand. The potentials have no explicit long-range electrostatics. PET-MAD's energies favour large dipoles more than r²SCAN's do, so it probably exaggerates differences between layers. The slab's free faces can set its gap. The melt's height is fixed by an assumed volume for each oxide, which the added thickness mostly repeats.", "note": "This is one small glass. Its step scatters from glass to glass by 0.6 to 1.2 V, depending on the layer, so only the mean of many is a prediction. A state's shares are as our DFT code divides it among the atoms, and another division would give other shares.", "caution": "Some of these results are doubtful; see the notes after them.", "zero_of_the_shifts": "The blank only adds HfO₂ to HfO₂, which should shift nothing, yet its vacuum step lies 0.26 ± 0.05 V from that of the stack with no layer, for an unknown cause. So the zero of these shifts is unsure by about that much, and those from the blank were mostly more negative than the measured ones. This layer's mean shift is negative from the blank and positive from the stack with no layer, so the calculation doesn't show which way it moves a threshold.", "threshold_shift_of_all_cells_V": {"mean": -0.234, "standard_error": 0.068, "cells": 128, "mean_from_the_stack_with_no_layer": 0.031}, "r2SCAN": {"vacuum_step_hafnia_less_silica_eV": -1.327, "slab_gap_eV": 3.52, "highest_filled_state_shares": {"O": 0.94, "Si": 0.0, "Hf": 0.04, "Ti": 0.01, "Tb": 0.01}, "lowest_empty_state_shares": {"O": 0.2, "Si": 0.0, "Hf": 0.05, "Ti": 0.76, "Tb": 0.0}, "threshold_shift_V": 0.051, "largest_force_left_eV_per_angstrom": 0.326, "dopants": {"Tb": {"effective_coordination_number": 4.95, "oxygen_bond_angstrom": 2.248, "share_of_its_oxygens_on_Si": 0.38, "share_of_its_oxygens_on_Hf": 0.56}, "Ti": {"effective_coordination_number": 4.53, "oxygen_bond_angstrom": 1.869, "share_of_its_oxygens_on_Si": 0.35, "share_of_its_oxygens_on_Hf": 0.47}}, "Si_O_Si_bridges": 43, "oxygens_on_one_Si": 10, "O_O_bonds": 0}, "structure_from_the_learned_potentials": {"cell_angstrom": [10.5, 10.5, 29.0], "elements": "O O O O O O Si O Si Si Si O O O O O Si Si Si O O O O O O Si Si Si O O O Si O O O O Si O O O O Si O O O O Si Si O O Si Si O O Si O O O O O Si Si Si Si O O O Si O O O Si O O Hf O O Hf Hf Hf O O O Hf O O O O Hf O O O Hf O O Hf O O O O Hf O Hf O O Hf O O O O O O Hf Hf Hf O Hf Hf O O O Hf Hf O Hf O O O Hf O Hf O O O O O O O O Hf Hf O O Hf Ti Tb O O O O O O O Ti O Tb O O O Ti Tb O O Tb O Ti", "tags": "0100011001001011101011011001110111101000011011110111000011000001101010102222111211211221221221212221112212222111221111111222111212112121212222111111111111111111111111", "positions_angstrom": [[2.609, 7.785, 8.165], [5.988, 6.875, 11.104], [5.663, 5.964, 8.382], [4.306, 8.141, 6.217], [8.296, 1.01, 6.054], [8.131, 8.34, 11.865], [8.434, 3.414, 10.971], [8.242, 5.737, 7.377], [5.286, 4.387, 8.316], [10.355, 3.08, 13.376], [10.488, 8.053, 6.331], [6.395, 3.799, 7.307], [3.209, 3.423, 11.843], [2.153, 3.563, 5.597], [5.368, 4.23, 9.974], [1.356, 9.861, 9.155], [2.014, 4.492, 11.612], [8.825, 5.439, 5.891], [1.291, 8.244, 8.997], [3.838, 4.085, 7.654], [5.217, 0.884, 10.335], [2.608, 5.977, 11.842], [0.274, 1.742, 5.887], [7.592, 4.77, 11.288], [2.952, 8.602, 12.384], [6.728, 1.001, 6.384], [0.624, 3.317, 6.131], [6.198, 1.506, 11.456], [7.928, 7.052, 9.526], [9.147, 10.357, 13.699], [6.477, 1.127, 8.012], [5.903, 0.043, 9.14], [0.865, 4.141, 12.679], [6.826, 9.411, 9.933], [5.275, 4.864, 12.573], [6.797, 8.0, 7.401], [0.481, 3.43, 9.269], [1.538, 8.068, 5.813], [9.853, 0.628, 8.081], [2.889, 5.972, 6.142], [6.051, 10.086, 5.96], [1.853, 7.426, 12.008], [0.94, 1.921, 9.657], [4.785, 4.361, 5.237], [5.442, 2.277, 12.64], [1.451, 4.416, 10.091], [4.408, 3.508, 12.915], [0.239, 0.484, 9.424], [9.567, 6.902, 5.593], [9.434, 3.655, 9.728], [3.302, 9.142, 13.908], [7.164, 7.94, 10.639], [9.976, 4.324, 5.561], [4.895, 9.647, 8.282], [7.15, 6.618, 8.194], [6.222, 2.207, 5.4], [0.832, 7.314, 13.233], [1.199, 7.678, 10.508], [7.487, 4.775, 5.128], [0.604, 3.731, 7.685], [3.409, 4.463, 6.12], [5.507, 8.925, 6.963], [6.265, 3.812, 5.686], [6.024, 5.222, 11.172], [4.572, 10.085, 14.054], [0.049, 7.833, 7.983], [9.2, 2.786, 12.237], [2.859, 7.511, 6.582], [9.647, 3.767, 14.619], [9.984, 9.557, 5.982], [7.319, 2.294, 10.6], [9.77, 0.587, 6.474], [8.827, 3.636, 21.858], [1.834, 8.887, 21.865], [7.078, 10.301, 22.343], [3.578, 1.241, 23.872], [4.101, 2.417, 17.296], [3.412, 0.895, 18.524], [1.922, 3.522, 19.793], [5.329, 2.388, 23.446], [8.675, 4.552, 18.179], [5.234, 0.028, 18.342], [3.583, 8.932, 23.823], [8.514, 8.144, 16.588], [1.796, 7.259, 17.919], [1.831, 6.166, 22.055], [7.08, 6.492, 23.868], [0.016, 4.448, 20.109], [7.079, 5.051, 22.342], [1.83, 3.638, 21.861], [10.075, 6.331, 16.443], [5.332, 3.634, 21.859], [3.579, 10.3, 22.347], [0.2, 7.421, 19.939], [8.829, 8.885, 21.862], [6.939, 6.136, 18.621], [0.081, 6.492, 23.87], [5.328, 0.914, 22.058], [7.08, 1.242, 23.868], [1.888, 9.742, 14.561], [0.133, 6.034, 18.412], [6.17, 4.207, 15.621], [8.828, 2.389, 23.443], [3.581, 3.683, 23.817], [6.885, 7.457, 20.118], [1.832, 7.636, 23.448], [1.83, 0.915, 22.057], [0.079, 1.243, 23.87], [3.581, 6.49, 23.868], [7.339, 6.367, 16.563], [8.808, 7.086, 18.491], [3.558, 4.85, 20.178], [0.08, 10.302, 22.346], [3.58, 5.051, 22.342], [8.782, 8.674, 19.776], [10.077, 8.912, 15.572], [5.3, 3.446, 19.776], [3.505, 6.079, 18.409], [7.069, 4.71, 20.234], [3.524, 10.077, 20.199], [6.834, 2.275, 19.316], [5.33, 7.638, 23.444], [1.83, 2.388, 23.446], [0.079, 8.933, 23.821], [5.398, 8.82, 19.571], [9.292, 9.729, 18.003], [7.195, 10.08, 20.238], [8.83, 0.912, 22.055], [1.833, 8.666, 19.695], [5.328, 8.886, 21.859], [7.348, 0.523, 18.179], [3.602, 7.596, 19.806], [5.33, 6.163, 22.053], [3.67, 2.288, 19.982], [7.077, 8.934, 23.818], [5.341, 4.77, 18.3], [7.08, 3.685, 23.82], [7.129, 8.928, 18.04], [0.077, 3.684, 23.817], [0.079, 5.052, 22.343], [8.83, 7.638, 23.446], [8.83, 6.164, 22.056], [0.096, 10.013, 20.172], [8.654, 3.334, 19.74], [0.199, 0.552, 18.211], [1.196, 7.47, 15.334], [5.188, 7.293, 17.927], [0.2, 0.92, 16.438], [7.014, 8.568, 15.26], [7.006, 0.373, 12.304], [1.434, 1.893, 18.816], [7.249, 1.085, 16.338], [3.763, 5.506, 16.383], [0.275, 0.139, 14.797], [1.9, 10.004, 18.124], [8.326, 4.458, 16.018], [3.888, 3.418, 14.424], [0.552, 1.674, 13.784], [3.487, 7.817, 14.874], [8.685, 10.077, 12.029], [6.592, 0.059, 14.563], [9.211, 1.665, 18.798], [1.812, 4.765, 18.258], [5.376, 6.98, 15.667], [9.803, 0.096, 10.693], [4.516, 3.805, 16.121]]}, "structure_after_r2SCAN": {"cell_angstrom": [10.5, 10.5, 29.0], "elements": "O O O O O O Si O Si Si Si O O O O O Si Si Si O O O O O O Si Si Si O O O Si O O O O Si O O O O Si O O O O Si Si O O Si Si O O Si O O O O O Si Si Si Si O O O Si O O O Si O O Hf O O Hf Hf Hf O O O Hf O O O O Hf O O O Hf O O Hf O O O O Hf O Hf O O Hf O O O O O O Hf Hf Hf O Hf Hf O O O Hf Hf O Hf O O O Hf O Hf O O O O O O O O Hf Hf O O Hf Ti Tb O O O O O O O Ti O Tb O O O Ti Tb O O Tb O Ti", "tags": "0100011001001011101011011001110111101000011011110111000011000001101010102222111211211221221221212221112212222111221111111222111212112121212222111111111111111111111111", "positions_angstrom": [[2.609, 7.785, 8.165], [5.926, 6.923, 11.049], [5.663, 5.964, 8.382], [4.306, 8.141, 6.217], [8.296, 1.01, 6.054], [8.064, 8.351, 11.888], [8.419, 3.516, 10.903], [8.242, 5.737, 7.377], [5.286, 4.387, 8.316], [10.34, 3.106, 13.257], [10.488, 8.053, 6.331], [6.395, 3.799, 7.307], [3.183, 3.47, 11.952], [2.153, 3.563, 5.597], [5.325, 4.247, 9.979], [1.366, 9.879, 9.137], [2.023, 4.548, 11.596], [8.825, 5.439, 5.891], [1.287, 8.261, 8.976], [3.838, 4.085, 7.654], [5.204, 0.946, 10.289], [2.618, 6.035, 11.81], [0.274, 1.742, 5.887], [7.553, 4.848, 11.26], [2.896, 8.714, 12.197], [6.728, 1.001, 6.384], [0.624, 3.317, 6.131], [6.216, 1.624, 11.341], [7.917, 7.072, 9.529], [9.098, 10.464, 13.66], [6.477, 1.127, 8.012], [5.893, 0.054, 9.13], [0.791, 4.235, 12.577], [6.82, 9.439, 9.928], [5.245, 4.948, 12.561], [6.797, 8.0, 7.401], [0.505, 3.466, 9.272], [1.538, 8.068, 5.813], [9.853, 0.628, 8.081], [2.889, 5.972, 6.142], [6.051, 10.086, 5.96], [1.834, 7.478, 11.934], [0.89, 1.943, 9.685], [4.785, 4.361, 5.237], [5.512, 2.381, 12.581], [1.548, 4.412, 10.051], [4.439, 3.574, 12.949], [0.237, 0.491, 9.422], [9.567, 6.902, 5.593], [9.47, 3.793, 9.719], [3.247, 9.33, 13.685], [7.136, 7.966, 10.626], [9.976, 4.324, 5.561], [4.895, 9.647, 8.282], [7.15, 6.618, 8.194], [6.222, 2.207, 5.4], [0.83, 7.394, 13.168], [1.142, 7.662, 10.456], [7.487, 4.775, 5.128], [0.604, 3.731, 7.685], [3.409, 4.463, 6.12], [5.507, 8.925, 6.963], [6.265, 3.812, 5.686], [5.978, 5.274, 11.145], [4.424, 10.389, 13.758], [0.049, 7.833, 7.983], [9.137, 2.843, 12.167], [2.859, 7.511, 6.582], [9.653, 3.662, 14.568], [9.984, 9.557, 5.982], [7.307, 2.416, 10.459], [9.77, 0.587, 6.474], [8.775, 3.933, 21.644], [1.782, 9.184, 21.651], [7.025, 10.597, 22.129], [3.525, 1.538, 23.658], [4.274, 2.916, 17.531], [3.353, 1.207, 18.468], [1.882, 3.838, 19.592], [5.277, 2.685, 23.232], [8.593, 4.932, 17.994], [5.168, 0.377, 18.189], [3.531, 9.229, 23.609], [8.318, 8.661, 16.375], [1.754, 7.588, 17.748], [1.778, 6.462, 21.841], [7.028, 6.788, 23.653], [-0.034, 4.775, 19.892], [7.027, 5.347, 22.128], [1.778, 3.934, 21.647], [10.254, 6.251, 16.246], [5.28, 3.931, 21.645], [3.526, 10.597, 22.133], [0.136, 7.741, 19.764], [8.777, 9.182, 21.647], [6.971, 6.459, 18.386], [0.028, 6.788, 23.656], [5.276, 1.21, 21.844], [7.027, 1.539, 23.654], [1.838, 9.872, 14.379], [0.091, 6.308, 18.237], [6.173, 4.78, 15.483], [8.776, 2.685, 23.229], [3.528, 3.98, 23.603], [6.911, 7.785, 19.862], [1.779, 7.933, 23.233], [1.778, 1.212, 21.843], [0.026, 1.54, 23.656], [3.529, 6.786, 23.654], [7.426, 6.817, 16.316], [8.838, 7.517, 18.162], [3.547, 5.154, 19.943], [0.027, 10.599, 22.132], [3.528, 5.347, 22.128], [8.771, 9.014, 19.561], [10.1, 9.07, 15.529], [5.187, 3.733, 19.482], [3.482, 6.415, 18.22], [7.0, 5.051, 20.008], [3.458, 10.372, 20.012], [6.806, 2.604, 19.19], [5.278, 7.934, 23.229], [1.777, 2.685, 23.231], [0.026, 9.23, 23.607], [5.38, 9.126, 19.335], [9.156, 10.175, 17.823], [7.156, 10.398, 20.029], [8.777, 1.209, 21.841], [1.774, 8.961, 19.491], [5.276, 9.182, 21.645], [7.296, 0.914, 18.024], [3.573, 7.917, 19.594], [5.278, 6.459, 21.839], [3.566, 2.573, 19.952], [7.025, 9.23, 23.604], [5.348, 5.152, 18.049], [7.027, 3.981, 23.606], [7.014, 9.319, 17.823], [0.024, 3.981, 23.603], [0.027, 5.349, 22.129], [8.778, 7.934, 23.232], [8.778, 6.461, 21.842], [0.052, 10.343, 19.943], [8.578, 3.685, 19.553], [0.156, 0.9, 18.017], [1.249, 7.626, 15.273], [5.176, 7.616, 17.695], [0.193, 1.17, 16.233], [6.833, 8.983, 15.041], [7.039, 0.492, 12.172], [1.418, 2.252, 18.552], [7.107, 1.451, 16.182], [3.693, 5.778, 16.184], [0.258, 0.273, 14.657], [1.849, 10.337, 17.958], [8.492, 4.896, 15.781], [4.064, 3.434, 14.501], [0.598, 1.705, 13.528], [3.514, 8.044, 14.666], [8.664, 10.086, 12.008], [6.393, 0.477, 14.376], [9.192, 2.07, 18.576], [1.804, 5.104, 18.084], [5.401, 7.176, 15.422], [9.8, 0.06, 10.676], [4.624, 4.183, 16.126]]}, "notes_on_the_results": {"known_limit": "Where our DFT code holds a lanthanide's 4f shell in the core, it uses pslibrary's PAW files with an added f projector. That projector was set by agreement with VASP, so a repeat in VASP isn't wholly independent. "}, "run_times": ["melt and quench of 2 cells with the learned potential PET-MAD, 64 runs (166 atoms): 2,041 to 7,983 s each on 4 vCPUs (AMD EPYC, Intel Xeon).", "r²SCAN relaxation in our DFT code, 128 runs (166 atoms): 125 to 1,268 s each on 16 vCPUs (AMD EPYC, Intel Xeon).", "HSE06 single point in our DFT code, 4 runs (166 atoms): 578 to 921 s each on 16 vCPUs (AMD EPYC, Intel Xeon)."]}